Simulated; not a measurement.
{"material": "amorphous Sc₂O₃ on Ga₂AsP", "family": "amorphous insulators on silicon, germanium and other cubic channels", "design": {"channel": "Ga2AsP", "host": "Sc", "guest": null, "share": 0.3, "nitrogen": 0}, "what": "band alignment of amorphous Sc₂O₃ and Ga₂AsP(001), as the mean of 10 stacks", "method": "A stack is periodic, with two abrupt interfaces on Ga₂AsP(001), and has no native oxide, interlayer or hydrogen. No fixed charge is added. Both of the channel's faces end in Ga. The insulator has just enough extra anions to take the electrons of the faces' cut bonds. The channel is an unstrained, ordered cell of eight atoms, and not a random alloy. The insulator was melted and quenched between the faces by the learned potential PET-MAD, with every mass set to 25 u, under restraints that keep the channel whole, its back bonds free of anions, the anions apart and the film unpolarised. Then r²SCAN relaxed it for up to about eight steps at one k-point, with the channel's inner planes held, and lined up the two sides by the potentials at their atoms. The insulator's edges are medians over 5 cells of the glass alone, which PET-MAD quenched and r²SCAN relaxed. They are from PBE0 with 1/ε∞ of exact exchange, in one snapshot of PET-MAD's zero-point and 300 K vibrations. The channel's edges are HSE06's at r²SCAN's lattice, with the valence edge raised as spin–orbit coupling raises r²SCAN's. The code is our DFT code, but for the channel's lattice and spin–orbit shift and the glass's ε∞, which are VASP's. VASP is version 6.6.1, in our patched build r9 for the channel, and our patched build r10 for the permittivity. Stacks and cells of the glass are tested by their structures, with limits of our own, and those that fail are left out of the means. A stack fails if no chain of bonds leads through its insulator, if it holds a molecule of N₂, or if it partly crystallised. A cell of the glass fails for either of the last two reasons, and also counts as partly crystallised if neighbouring cations' bond-order vectors q₆ overlap by over 0.5 on average. One with a bond between two anions is also run in r²SCAN on 2×2×2 k-points, and fails unless it has a gap of at least 0.5 eV there. Any that fail several tests are counted under only one. The method's own check against measurements was made without these tests. In 1 of the 5 cells of the glass that count, the conduction edge passes over a different number of empty levels in the snapshot than at rest, so its shift with the vibrations is partly a change of level. PET-MAD gives forces in two ways, as the gradient of its energy and by a quicker direct prediction, which needn't agree with it. The glass alone was quenched with the gradient. The stacks, and the glasses in the method's own check against measurements, were quenched with the direct forces. On average, the middles of the stacks' films are 85% as dense as the glass. The optical permittivity is from r²SCAN in VASP.", "check_against_measurements": {"summary": "This method failed its check, against internal photoemission from one group on 12 channels and photoemission from seven groups on silicon. Between channels, a change in the insulator's conduction edge over the channel's valence edge was 0.68 eV off (root mean square), where 0.5 was allowed and predicting no change gives 0.70. A change of insulator was 0.69 eV off for electrons, against 0.64, and 0.87 for holes, against 0.92. Without silica, both were about twice as far off as predicting no change. Against internal photoemission, the conduction edges of insulators other than silica lay 0.5 eV too low on silicon, on average, and 0.5 eV too high on germanium. Barriers for holes were 0.7 eV too high on average, and Al₂O₃'s and HfO₂'s on silicon 0.9 to 2.3 eV too high. Nine of the alloy channels weren't compared, SiGe among them. The channel's gap, which the barrier for electrons subtracts, is unchecked, as are the density, the permittivity and the bonds.", "properties": {}}, "caveats": ["The potential feels no long-range field, and it sets where the ions near the interface end up, and so the interface's dipole. Melting eight pairs again in r²SCAN moved their mean barriers by up to 0.7 eV, and the standard errors leave that out.", "A stack has a gap if r²SCAN gives it over 0.3 eV at its one k-point. The others are averaged in, and the mean is unsound if they are the majority.", "By our own rule, a cell is partly crystallised if its cations' strongest Bragg peak is over half a perfect crystal's. Glassy ones have 0.15 to 0.4 of it, and some lie between.", "The hybrid's gaps of these glasses can miss those of real films by about 2 eV either way. Silica's is 9.9 eV against a measured 8.9 (Afanas'ev and Stesmans, 2000)."], "percent_of_stacks_with_a_gap": 100.0, "channel_gap_ev": 1.815, "values": {"electron_barrier_ev": 1.524, "hole_barrier_ev": 2.462, "insulator_gap_ev": 5.801, "density_g_cm3": 3.718, "optical_permittivity": 4.258}, "standard_errors_of_sampling": {"electron_barrier_ev": 0.159, "hole_barrier_ev": 0.137, "insulator_gap_ev": 0.154, "density_g_cm3": 0.042, "optical_permittivity": 0.049}, "standard_deviation_between_stacks_ev": 0.379, "with_the_glass_edges_from": {"r2scan": {"electron_barrier_ev": 0.939, "hole_barrier_ev": 1.566}, "hse06": {"electron_barrier_ev": 1.435, "hole_barrier_ev": 2.233}, "dielectric_dependent_pbe0_at_rest": {"electron_barrier_ev": 1.759, "hole_barrier_ev": 2.556}}, "tests_of_the_structures": {"stacks": {"calculated": 10, "passed": 10}, "cells_of_the_glass": {"calculated": 6, "passed": 5, "partly_crystallised": 1}}, "definitions": "The barrier for holes is the channel's valence edge less the insulator's, and that for electrons is the insulator's conduction edge less the channel's. By our own rule, the glass's valence edge passes over one filled level for every 20 anions, which in oxides usually puts it 0.2 to 0.7 eV under the highest, and with nitrogen can put it further. Its conduction edge passes over up to as many empty levels that are spread over fewer than ten atoms.", "run_times": ["r²SCAN and HSE06 on the channel's crystal in our DFT code (8 atoms): 49 s on 16 vCPUs (AMD EPYC).", "melt and quench of the insulator on the channel with PET-MAD, 10 runs (230 atoms): 582 to 1,174 s each on 16 vCPUs (AMD EPYC, Intel Xeon).", "r²SCAN relaxation of the stack in our DFT code, 10 runs (230 atoms): 200 to 709 s each on 16 vCPUs (AMD EPYC, Intel Xeon).", "melt, quench and vibrations of the glass with PET-MAD, on its energy's gradient, 6 runs (105 atoms): 5,042 to 5,521 s each on 4 vCPUs (AMD EPYC).", "r²SCAN relaxation of the glass in our DFT code, 6 runs (105 atoms): 100 to 505 s each on 16 vCPUs (AMD EPYC, Intel Xeon).", "levels of the glass in our DFT code, once with HSE06 and twice with dielectric-dependent PBE0, 6 runs (105 atoms): 187 to 273 s each on 16 vCPUs (AMD EPYC)."]}